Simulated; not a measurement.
{"formula": "Ca6HfO8", "space_group": "Fm-3m", "property": "vacancy", "of": {"defect": "Ca vacancy", "charge": 0}, "method": {"name": "r²SCAN supercell, relaxed in a fixed cell", "program": "dft", "known_error": "In 25 pure metals the vacancy's energy was 0.3 eV from the measured one on average and up to 1.1 eV off, and five vacancies other than O's in compounds with a gap were 0.2 to 1.1 eV too low; no alloy or metallic compound was checked, and of magnetic compounds only two oxides, whose O vacancies were 0.3 and 0.9 eV too high."}, "notes": ["It is in a supercell of 90 atoms that repeats every 11.7 Å.", "In the compound the chemical potential of Ca is at most its element's, and wherever it is lower, the vacancy costs less by as much.", "Only the neutral defect was calculated, though in a crystal with a gap a charged one may cost less.", "The values leave out spin–orbit coupling.", "The remaining notes are on the crystal's structure and ground state.", "The gap in r²SCAN is typically 20 to 30% too narrow, by our tests."], "caution": "Some of these results are doubtful; see the notes after them.", "values": {"formation_energy_with_its_atom_put_in_its_element_eV": 9.51, "the_same_with_no_atom_moved_eV": 10.44, "element_as": "fcc Ca (space group Fm-3m)", "change_of_net_moment_muB": 2.0}, "structure": {"cell": {"a": 9.529}, "sites": [["Ca", "24d", 0, 0.25, 0.25], ["Hf", "4a", 0, 0, 0], ["O", "8c", 0.25, 0.25, 0.25], ["O", "24e", 0.2202, 0, 0]], "relaxed_in": "r²SCAN", "starting_structure": "a calculated one from the Materials Project"}, "ground_state": {"method": "r²SCAN", "program": "dft", "energy_above_hull_meV_per_atom": 12, "magnetic_order": "none"}, "notes_on_the_results": {"notes": ["Relaxing moves the nearest atoms: 6 O by 0.18 Å outwards on average.", "The crystal's gap in r²SCAN is 4.70 eV, and the vacancy leaves 2.0 holes in the valence band or near it.", "Many real oxides, nitrides and halides trap a hole on one or two anions beside a cation's vacancy, and a functional without exact exchange tends to spread it. So such a vacancy's empty levels may lie much deeper in the gap, and nothing here shows that it is a shallow acceptor.", "A learned potential (PET-OMat) gave DFT its first guess, and found no other low minimum by pushing the atoms around this vacancy. Three further starting structures for DFT had a new bond between two of the vacancy's anions. Those gave no clearly lower form. Also relaxed: the same site from a starting structure with bonded anions, 0.41 eV higher (its largest move is O's 0.79 Å and its shortest new contact is O–O at 1.52 Å); the same site from a starting structure with bonded anions, 0.62 eV higher (its largest move is O's 2.37 Å, its shortest new contact is O–O at 1.48 Å and its highest filled level lies about 0.3 eV above the valence band); the same site from a starting structure with bonded anions, 1.78 eV higher (its largest move is O's 1.19 Å, its shortest new contact is O–O at 1.54 Å and its highest filled level lies about 1.4 eV above the valence band)."]}, "run_times": {"this_property": ["The learned potential PET-OMat, relaxations of a supercell with a vacancy (89 atoms, 1 defect position): 58 s on 16 vCPUs (AMD EPYC).", "r²SCAN relaxation in a fixed cell, 6 runs (5 k-points): from 24 s (89 atoms, 9 steps) to 89 s (89 atoms, 13 steps) on 16 vCPUs, summing to 4.7 min.", "r²SCAN single point, 12 runs (89 atoms, spin-polarised): from 22 s (5 k-points) to 2.1 min (18 k-points) on 16 vCPUs, summing to 11 min.", "r²SCAN single point, 2 runs (15 atoms): 8 s (30 k-points) and 31 s (108 k-points) on 4 vCPUs (Intel Xeon).", "Together these used 4.6 vCPU-hours.", "Its runs, timed or not, include those on the perfect crystal, but not any shared ones behind its element's energy."]}}